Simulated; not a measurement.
{"material": "amorphous Si₂N₂O", "defect": "F in place of N", "method": "These results are calculated by density functional theory, in the hybrid HSE06 unless a key names another functional. The film is modelled by 6 periodic cells, with no surface, which were chosen from 32 for a low energy, a wide gap and few dangling bonds. First the learned potential PET-MAD-S 1.6 quenched 1 from the melt at about 60 K/ps, with springs to keep hot anions from pairing; learned NEP potentials quenched 5 from the melt at about 4 K/ps and a chosen density, with springs against gas molecules, and the learned PET-MAD-S 1.6 annealed those. r²SCAN then aged each by keeping whichever of over 100 local disturbances lowered it, and r²SCAN+rVV10 relaxed it to zero stress. Plain r²SCAN then relaxed its atoms once more. Each site is a random N atom of a cell. The film only relaxes about the defect, and isn't melted or annealed with it, so an impurity that was there during growth may be bonded otherwise. Our plane-wave PAW DFT code relaxed each charge at fixed volume and spin, first in r²SCAN (500 eV) from distorted starts and from the neighbouring charges' structures, and then in HSE06 (450 eV) from the best of those, at the k-point (¼, ¼, ¼), with Γ too for the band edges. Spin–orbit coupling and zero-point motion are left out. Charged cells have Kumagai and Oba's correction, and vertical levels that of Gake et al., both in our own code, with the film's dielectric constants from perturbation theory in r²SCAN, at Γ in one to three of its cells.", "known_error": "In our tests, mostly on vacancies, H and main-group guests in oxides and nitrides, a site's thermodynamic level in HSE06 moved by 0.05 eV in VASP at the same structures (root mean square), by 0.2 in a cell four times as large, and by 0.2 with 60% more starts, which moved a mean of six sites by 0.1. Most hardly moved, and a few by 1 eV or more. Those starts moved HSE06's vertical levels by 0.4 eV, and formation energies in both HSE06 and r²SCAN by 0.2, apart from two sites in Si₃N₄. Where we compared them, HSE06's gaps of such cells lay from about 1.5 eV under measured ones (SiO₂ and AlN) to about 1 over (Nb₂O₅), so whether a level near an edge is in a real film's gap isn't settled.", "check_against_measurements": "We found no measured level of an identified defect in an amorphous nitride. In HSE06, eleven vertical levels in amorphous oxides were 0.9 eV from measured absorption, photoemission and detrapping energies (root mean square), which misses our bar of 0.6, though an absorption also has the attraction that these leave out. The error in a change was 1.2 eV, against 2.1 for predicting none. HSE06's thermodynamic levels in two silicate glasses failed against redox potentials in melts: under 80% of pairs were in order, and changes were worse than predicting none. A melt compensates each charge and these cells don't, and the errors follow the defect's charge, by about 1 eV for each unit.", "warnings": ["Some of these results are doubtful; see the notes after them."], "definitions": "A level is the Fermi level at which two relaxed charges are equal in energy, whatever barrier lies between them. A vertical level keeps the atoms of its first charge, and has no attraction between electron and hole. Each method's edges are its own highest filled and lowest empty levels of the same cell with nothing added. They can be tail states, and they and the film's own traps can lie on the miscoordinated atoms that a fast quench leaves. U is the level at which a charge gains an electron less that at which it loses one. It is given only at sites where every carrier is on or beside the defect, so its mean needn't be the difference of the mean levels. A carrier counts as spread if under about half of it lies in a sphere of 15 atoms' volume. So small a cell can't hold a shallow, hydrogen-like state. A state with no unpaired electron is spin-restricted. Each method has its own state of each charge, which is the lowest that it found, except that one with a spread carrier has to be 0.7 eV lower to count, and one with a carrier trapped elsewhere 0.5 eV. Charges that weren't tried can be lower, as the film itself can trap further carriers. A bond is any contact within 0.45 Å of the covalent radii's sum that no third atom bridges at over 80°. Formation energies have the Fermi level at the method's own valence edge, and exchange atoms with F₂ molecules and N₂ molecules. They leave out what the glass itself gained, where undoing the defect shows a gain. An atom's spin or share is that in its Voronoi cell.", "charges_tried": ["+2", "+1", "0", "−1"], "site": "6 of 6", "place_angstrom": [6.09, 7.38, 8.45], "bonds_of_the_N_that_was_there_in_r2scan": "Si at 1.70, Si at 1.72, Si at 1.74 Å", "the_host_cells_atoms_by_number_of_bonds_in_r2scan": {"N": {"3": 44}, "O": {"2": 20, "3": 2}, "Si": {"4": 42, "5": 2}}, "structure_before_relaxing_made_from_the_r2scan_host": {"lattice_angstrom": [[10.602, 0.083, -0.054], [0.084, 11.062, -0.032], [-0.054, -0.032, 10.816]], "positions_angstrom": {"N1": [1.18, 4.73, 6.43], "N2": [1.58, 5.72, 3.87], "N3": [7.95, 3.45, 2.6], "N4": [6.39, 2.63, 0.89], "N5": [0.71, 10.54, 4.69], "N6": [7.68, 6.04, 6.36], "N7": [5.09, 1.87, 3.32], "N8": [0.5, 0.35, 10.41], "N9": [1.75, 10.67, 7.6], "N10": [3.73, 3.99, 5.15], "N11": [10.57, 3.55, 3.62], "N12": [10.17, 7.51, 6.52], "N13": [0.47, 1.92, 6.33], "N14": [1.13, 6.64, 10.46], "N15": [5.77, 1.3, 9.47], "N16": [9.42, 2.08, 1.14], "N17": [5.32, 9.5, 9.59], "N18": [10.58, 5.58, 1.64], "N19": [3.13, 9.51, 5.32], "N20": [6.38, 7.42, 2.72], "N21": [7.07, 0.59, 7.64], "N22": [2.62, 10.17, 10.61], "N23": [8.04, 8.15, 4.47], "N24": [5.72, 9.97, 3.44], "N25": [0.22, 8.9, 9.09], "N26": [7.38, 8.5, 0.16], "N27": [8.34, 10.9, 10.56], "N28": [8.08, 9.09, 7.98], "N29": [3.73, 8.57, 7.42], "N30": [8.54, 4.3, 10.58], "N31": [3.04, 10.73, 2.77], "N32": [9.77, 10.49, 6.89], "N33": [2.86, 6.34, 1.61], "N34": [1.71, 4.02, 0.22], "N35": [4.87, 0.29, 1.04], "N36": [4.46, 8.61, 1.33], "N37": [9.27, 6.07, 4.09], "N38": [8.59, 10.11, 2.65], "N39": [3.58, 7.42, 9.87], "N40": [3.68, 2.65, 10.72], "N41": [8.71, 1.93, 9.42], "N42": [9.44, 1.37, 3.97], "N43": [8.12, 6.32, 1.61], "O44": [0.46, 10.69, 2.09], "O45": [4.87, 2.58, 7.28], "O46": [5.35, 7.4, 5.78], "O47": [2.03, 2.79, 8.4], "O48": [5.41, 4.29, 3.02], "O49": [7.57, 10.56, 5.29], "O50": [3.0, 5.02, 9.05], "O51": [4.33, 0.14, 7.2], "O52": [5.16, 5.25, 7.16], "O53": [7.67, 3.92, 7.96], "O54": [6.46, 3.69, 5.6], "O55": [5.51, 6.3, 0.45], "O56": [1.63, 7.01, 8.02], "O57": [2.65, 6.65, 5.86], "O58": [9.03, 3.58, 5.77], "O59": [1.61, 8.43, 3.27], "O60": [1.81, 1.58, 1.53], "O61": [2.93, 3.52, 2.62], "O62": [3.9, 7.56, 3.81], "O63": [10.26, 3.92, 8.35], "O64": [10.0, 8.79, 0.72], "O65": [9.3, 6.73, 10.06], "Si66": [0.99, 6.46, 6.71], "Si67": [0.83, 3.27, 7.41], "Si68": [1.46, 5.56, 0.87], "Si69": [4.6, 0.22, 2.77], "Si70": [0.49, 0.11, 6.39], "Si71": [4.19, 3.35, 3.59], "Si72": [10.58, 5.25, 3.33], "Si73": [7.97, 6.9, 3.22], "Si74": [5.02, 3.87, 6.34], "Si75": [5.09, 8.48, 2.91], "Si76": [1.33, 10.3, 9.33], "Si77": [4.08, 7.1, 0.64], "Si78": [2.56, 2.9, 1.18], "Si79": [10.09, 2.6, 5.0], "Si80": [8.82, 3.58, 9.04], "Si81": [7.42, 0.81, 9.34], "Si82": [8.55, 9.61, 0.88], "Si83": [2.66, 3.58, 9.68], "Si84": [7.76, 4.31, 6.38], "Si85": [2.15, 9.88, 3.95], "Si86": [10.47, 7.86, 10.28], "Si87": [4.6, 8.18, 8.77], "Si88": [8.03, 3.11, 0.84], "Si89": [3.24, 10.12, 6.94], "Si90": [9.8, 8.94, 7.67], "Si91": [5.43, 1.14, 7.81], "Si92": [4.38, 9.95, 0.17], "Si93": [2.38, 5.04, 5.22], "Si94": [8.05, 10.49, 6.83], "Si95": [1.72, 11.09, 1.07], "Si96": [9.41, 2.57, 2.75], "Si97": [3.81, 7.97, 5.78], "Si98": [6.9, 8.67, 9.28], "Si99": [6.31, 2.99, 2.57], "Si100": [2.34, 6.48, 9.31], "Si101": [8.84, 7.02, 5.48], "Si102": [10.1, 10.91, 3.35], "Si103": [6.14, 6.57, 6.96], "Si104": [2.43, 7.05, 3.11], "Si105": [5.16, 1.74, 0.12], "Si106": [7.42, 9.69, 3.92], "Si107": [9.22, 5.72, 0.52], "Si108": [6.75, 7.16, 1.07], "Si109": [9.57, 1.02, 10.62], "F110": [6.09, 7.38, 8.45]}}, "gap_in_hse06_ev": 4.62, "gap_in_r2scan_ev": 3.67, "levels": [{"charges": "+2/+1", "above_valence_edge_in_hse06_ev": 2.36, "below_conduction_edge_in_hse06_ev": 2.26, "above_valence_edge_in_r2scan_ev": 1.62, "notes_on_hse06": ["Here a carrier lies mainly on the film's atoms beyond the defect's first neighbours at charge +1, in a trap that the film has anyway or that the defect made."]}, {"charges": "+1/0", "above_valence_edge_in_hse06_ev": 1.56, "below_conduction_edge_in_hse06_ev": 3.06, "above_valence_edge_in_r2scan_ev": 0.99, "notes_on_hse06": ["Here a carrier lies mainly on the film's atoms beyond the defect's first neighbours at charge +1, in a trap that the film has anyway or that the defect made."]}, {"charges": "0/−1", "above_valence_edge_in_hse06_ev": 3.37, "below_conduction_edge_in_hse06_ev": 1.25, "above_valence_edge_in_r2scan_ev": 2.65, "notes_on_hse06": ["Here a carrier lies mainly on the film's atoms beyond the defect's first neighbours at charge −1, in a trap that the film has anyway or that the defect made."]}, {"charges": "+2/0", "above_valence_edge_in_hse06_ev": 1.96, "below_conduction_edge_in_hse06_ev": 2.66, "above_valence_edge_in_r2scan_ev": 1.31}], "states_in_hse06": [{"charge": "+2", "unpaired_electrons": 0, "lowest_of_the_charges_tried_at_fermi_levels": "below 1.96 eV", "formation_energy_in_hse06_ev": -4.41, "formation_energy_in_r2scan_ev": -3.1, "correction_included_in_hse06_ev": 0.97, "bonds_of_the_added_F": "Si at 1.72, Si at 1.78 Å", "unpaired_electrons_tried_in_either_method": [0], "starts": {"HSE06": 1, "r²SCAN": 7}, "largest_force_ev_per_angstrom": 0.01, "relaxed_positions_of_atoms_that_moved_over_0.15_angstrom": {"N16": [9.31, 1.94, 1.16], "N17": [5.46, 9.51, 9.62], "N26": [7.42, 8.57, 0.36], "N27": [8.18, 10.78, 10.4], "Si81": [7.36, 0.98, 9.28], "Si82": [8.64, 9.57, 1.08], "Si98": [7.23, 9.37, 9.68], "Si103": [6.1, 6.47, 6.69], "F110": [5.98, 7.23, 8.23]}}, {"charge": "+1", "unpaired_electrons": 1, "carriers": "some trapped elsewhere in the film", "formation_energy_in_hse06_ev": -2.05, "formation_energy_in_r2scan_ev": -1.48, "correction_included_in_hse06_ev": 0.41, "bonds_of_the_added_F": "Si at 1.71, Si at 1.80 Å", "shortest_new_or_shortened_unbridged_contacts_between_the_films_cations": ["Si81–Si98 at 2.51 Å"], "atoms_with_most_spin": [{"atom": "Si81", "spin": 0.33, "from_the_added_atom_angstrom": 5.0, "bonds": "N at 1.69, N at 1.70, N at 1.72, Si at 2.51 Å"}, {"atom": "Si98", "spin": 0.16, "from_the_added_atom_angstrom": 3.1, "bonds": "N at 1.77, N at 1.83, N at 1.86, N at 1.87, Si at 2.51 Å"}, {"atom": "N27", "spin": 0.16, "from_the_added_atom_angstrom": 4.9, "bonds": "Si at 1.72, Si at 1.73, Si at 1.83 Å"}], "other_minima": [{"uncorrected_energy_over_this_in_hse06_ev": 1.25, "unpaired_electrons": 1, "carriers": "on or beside the defect"}, {"uncorrected_energy_over_this_in_hse06_ev": 1.56, "unpaired_electrons": 1}], "unpaired_electrons_tried_in_either_method": [1], "starts": {"HSE06": 3, "r²SCAN": 13}, "largest_force_ev_per_angstrom": 0.019, "relaxed_positions_of_atoms_that_moved_over_0.15_angstrom": {"N15": [5.62, 1.43, 9.33], "N17": [5.45, 9.54, 9.69], "N21": [6.97, 0.84, 7.38], "N26": [7.46, 8.59, 0.38], "N27": [8.54, 10.61, 10.74], "N28": [7.99, 9.25, 8.11], "N29": [3.92, 8.62, 7.39], "N38": [8.72, 10.0, 2.82], "N39": [3.72, 7.44, 9.8], "O45": [4.69, 2.67, 7.19], "O64": [10.18, 8.58, 0.89], "Si81": [7.23, 0.97, 9.07], "Si82": [8.79, 9.45, 1.15], "Si87": [4.71, 8.34, 8.8], "Si91": [5.3, 1.25, 7.66], "Si98": [7.3, 9.64, 9.8], "Si103": [6.13, 6.48, 6.72], "F110": [6.04, 7.27, 8.24]}}, {"charge": "0", "unpaired_electrons": 0, "carriers": "on or beside the defect", "lowest_of_the_charges_tried_at_fermi_levels": "above 1.96 eV and below 3.37 eV", "formation_energy_in_hse06_ev": -0.49, "formation_energy_in_r2scan_ev": -0.49, "bonds_of_the_added_F": "Si at 1.64 Å", "shortest_new_or_shortened_unbridged_contacts_between_the_films_cations": ["Si87–Si103 at 2.43 Å"], "unpaired_electrons_tried_in_either_method": [0, 2], "starts": {"HSE06": 1, "r²SCAN": 25}, "largest_force_ev_per_angstrom": 0.033, "relaxed_positions_of_atoms_that_moved_over_0.15_angstrom": {"N17": [5.45, 9.28, 9.48], "N26": [7.41, 8.64, 0.38], "N39": [3.75, 7.3, 9.76], "O46": [5.26, 7.37, 5.65], "Si87": [4.73, 8.02, 8.54], "Si98": [7.09, 8.67, 9.48], "Si103": [5.95, 6.65, 6.96], "F110": [7.04, 7.04, 9.31]}}, {"charge": "−1", "unpaired_electrons": 1, "carriers": "some trapped elsewhere in the film", "lowest_of_the_charges_tried_at_fermi_levels": "above 3.37 eV", "formation_energy_in_hse06_ev": 2.88, "formation_energy_in_r2scan_ev": 2.16, "correction_included_in_hse06_ev": 0.56, "bonds_of_the_added_F": "Si at 1.71, Si at 1.82 Å", "shortest_new_or_shortened_unbridged_contacts_between_the_films_cations": ["Si81–Si98 at 2.26 Å"], "atoms_with_most_spin": [{"atom": "Si66", "spin": 0.56, "from_the_added_atom_angstrom": 5.6, "bonds": "O at 1.60, N at 1.75, N at 1.88 Å"}, {"atom": "N12", "spin": 0.1, "from_the_added_atom_angstrom": 4.1, "bonds": "Si at 1.73, Si at 1.75, Si at 1.80 Å"}], "trapped_pairs": [{"what": "a pair of electrons", "mainly_on": [{"atom": "Si81", "share": 0.22, "from_the_added_atom_angstrom": 4.9, "bonds": "N at 1.71, N at 1.74, N at 1.74, Si at 2.26 Å"}, {"atom": "N27", "share": 0.18, "from_the_added_atom_angstrom": 5.0, "bonds": "Si at 1.66, Si at 1.67, Si at 1.85 Å"}, {"atom": "Si98", "share": 0.15, "from_the_added_atom_angstrom": 3.3, "bonds": "N at 1.81, N at 1.85, N at 1.91, N at 1.97, Si at 2.26 Å"}]}], "other_minima": [{"uncorrected_energy_over_this_in_hse06_ev": 0.3, "unpaired_electrons": 1}, {"uncorrected_energy_over_this_in_hse06_ev": 0.78, "unpaired_electrons": 1}], "unpaired_electrons_tried_in_either_method": [1], "starts": {"HSE06": 3, "r²SCAN": 22}, "largest_force_ev_per_angstrom": 0.027, "relaxed_positions_of_atoms_that_moved_over_0.15_angstrom": {"N8": [0.46, 0.45, 10.27], "N12": [9.88, 7.54, 6.78], "N15": [5.47, 1.47, 9.3], "N17": [5.36, 9.53, 9.75], "N19": [3.06, 9.34, 5.4], "N21": [6.9, 0.85, 7.41], "N26": [7.45, 8.66, 0.41], "N27": [8.7, 10.56, 10.83], "N28": [7.93, 9.3, 8.15], "N29": [3.96, 8.59, 7.44], "N31": [3.21, 10.74, 3.03], "N38": [8.79, 9.98, 2.85], "N41": [8.45, 1.86, 9.59], "O45": [4.63, 2.65, 7.14], "O46": [5.52, 7.52, 5.76], "O51": [4.21, 0.19, 7.05], "O56": [1.67, 7.05, 7.87], "O57": [3.15, 6.46, 5.88], "O63": [10.22, 3.7, 8.36], "O64": [10.21, 8.49, 0.94], "Si66": [0.75, 6.53, 6.66], "Si81": [7.07, 0.89, 9.14], "Si82": [8.86, 9.42, 1.18], "Si87": [4.71, 8.31, 8.87], "Si90": [9.61, 9.0, 7.8], "Si91": [5.24, 1.26, 7.64], "Si94": [7.96, 10.61, 6.9], "Si95": [1.54, 11.17, 0.87], "Si98": [7.3, 9.83, 9.87], "Si103": [6.14, 6.47, 6.76], "F110": [6.04, 7.21, 8.3]}}], "notes_on_the_results": {"warnings": ["In Si₃N₄, in both HSE06 and r²SCAN, a longer search lowered a few sites of defects in place of N by 2 eV or more, as the network rebonded about them, so these formation energies are the least settled."]}}